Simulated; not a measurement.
{"formula": "Cd4Te3Se", "space_group": "P-43m", "property": "point defect", "of": {"defect": "Se vacancy"}, "method": {"name": "HSE06 supercell at one k-point, with the atoms held where r²SCAN+rVV10 left them after a search in PBEsol, and corrected for its size", "program": "VASP 6.6.1, with our DFT code for the band gap and the permittivities, and pydefect 0.10.1 for the correction", "known_error": "Seven anion vacancies' levels were 0.5 eV from measured ones on average."}, "notes": ["Charges from +2 to 0 were calculated, in a supercell of 48 atoms whose images lie 11.1 Å apart. There, at one mean-value k-point, away from Γ, VASP relaxed seven defect structures with PBEsol, and then, with r²SCAN+rVV10, the best at each charge that the defect held. A relaxation stops, often at its first step in the second functional, once it is predicted to gain under 4 meV more in the first or 8 meV in the second, and that gain is counted. One that runs out of steps may have up to 50 meV left. The size correction (after Kumagai and Oba) uses a static permittivity of 10.5.", "The remaining notes are on the crystal's structure and ground state.", "Without spin–orbit coupling, a narrow gap in r²SCAN+rVV10 of a compound of Sb, Te, Hg or Tl can be too wide as well as too narrow.", "With spin–orbit coupling a gap in r²SCAN+rVV10 is usually too narrow, so it needn't be nearer the real one than the gap without."], "caution": "Some of these results are doubtful; see the notes after them.", "values": {"host_band_gap_eV": 1.44, "stable_charges": [2, 0], "further_charges_may_be_stable": true, "transition_levels": [{"charges": "+2/0", "above_valence_band_eV": 1.11, "below_conduction_band_eV": 0.33}]}, "structure": {"cell": {"a": 6.414}, "sites": [["Cd", "4e", 0.2409, 0.2409, 0.2409], ["Te", "3c", 0, 0.5, 0.5], ["Se", "1a", 0, 0, 0]], "relaxed_in": "r²SCAN+rVV10", "starting_structure": "an ordered model of a disordered alloy, made by putting other elements into a structure from the Materials Project or the Crystallography Open Database and relaxing it with the learned potential PET-OMat"}, "ground_state": {"method": "r²SCAN+rVV10", "program": "our DFT code", "energy_above_hull_meV_per_atom": 11, "magnetic_order": "none"}, "notes_on_the_results": {"notes": ["VASP then ran HSE06 on three of the defect's structures and on the perfect cell, with the atoms held. Those are the states that were stable in r²SCAN or might become so, and the hybrid hasn't tested any other charge. The valence-band top is the perfect cell's highest level, moved by r²SCAN's step from its k-point to the true top, and the gap of 1.4 eV is HSE06's by our DFT code. These values leave out spin–orbit coupling, which narrows the ground state's gap by 0.23 eV.", "As the Fermi level rises through the gap, the defect's charge goes from +2 to 0. (+2/0) lies 1.11 eV above the valence-band top and 0.33 eV below the conduction-band bottom. It takes more than one electron at once (negative U), and there the charge +1 lies 0.28 eV higher by a hydrogen-like estimate. No negative state was found to be stable in the gap.", "Counting from the valence-band top, the study from r²SCAN+rVV10's energies, in the same gap, has (+2/0) at 0.88 eV.", "At a charge of +2, its 4 nearest Cd (at first 2.68 Å away) move about 0.9 Å outwards. At a charge of 0, its 4 nearest Cd (at first 2.68 Å away) move by up to 0.8 Å outwards and 0.7 Å inwards.", "No run was made at a negative charge, since the search stops where PBEsol shows no level of the defect's own for more electrons, so such a state isn't ruled out.", "Another form of this crystal is 3 meV per atom lower, so this one may be unstable to a distortion that this supercell can't hold."]}, "run_times": {"this_property": ["Our DFT code, r²SCAN single point, 2 runs (8 atoms): 7 s (32 k-points) and 11 s (128 k-points) on 4 vCPUs (AMD EPYC).", "Our DFT code, r²SCAN single point with band energies, 3 runs (8 atoms): from 4 s (32 k-points, bands at 2 k-points) to 10 s (5×5×5 k-mesh, bands at 4 k-points) on 4 vCPUs (AMD EPYC), summing to 21 s.", "Our DFT code, HSE06 single point (8 atoms, 54 k-points): 25 s on 16 vCPUs (AMD EPYC).", "Our DFT code, r²SCAN DFPT Γ-point phonons, permittivity and Born charges with their ground state (8 atoms, 5×5×5 k-mesh, 7×7×7 k-mesh for the density and further k-points of its own for the field's response): 68 s on 16 vCPUs (AMD EPYC).", "pydefect, finite-size charge corrections, 9 runs: 2 to 3 s each on 4 vCPUs (AMD EPYC), summing to 20 s.", "Its runs, timed or not, include those on the perfect crystal, and the semilocal search for the defect's structures."]}}